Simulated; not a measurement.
{"material": "amorphous SiO₂/largely crystalline HfO₂ with an oxide layer of 75% Mg and 25% Ge", "family": "dipole layers between amorphous silica and largely crystalline hafnia", "design": {"dopant": "Ge", "codopant": "Mg", "share": 75}, "added_cations_1e14_per_cm2": {"Ge": 1.81, "Mg": 5.44}, "method": "Learned potentials made this structure. NEP89 quenched the two films, and PET-MAD relaxed them, and then, with every mass set to 25 u, melted the middle of the stack at 5000 K, held it at 3200 K for 4.5 ps, cooled it to 1400 K in 9 ps and then to 100 K, and relaxed it. r²SCAN at 500 eV (PAW, Γ point, dipole correction) then relaxed it for up to 12 steps, towards 0.12 eV/Å. Atoms tagged 0 stayed where the potentials put them, and those tagged 2 moved as one body. The undoped stacks' and crystalline oxides' values were calculated beforehand in the DFT code, with the same PAW files. A threshold shift is the vacuum step of a blank, which is the same stack with a layer of HfO₂, less this stack's.", "check_against_measurements": "This method missed its check: for six elements, differences between mean shifts were 0.32 V off, where 0.25 was allowed and predicting no change gives 0.44. That supports a large change's direction, and not its size. The other quantities are unchecked. No measured shift was compared for Ge.", "limits": "There is no silicon channel, gate metal or fixed charge, and the layer was put at the interface by hand. The potentials have no explicit long-range electrostatics. PET-MAD's energies favour large dipoles more than r²SCAN's do, so it probably exaggerates differences between layers. The slab's free faces can set its gap. The melt's height is fixed by an assumed volume for each oxide, which the added thickness mostly repeats.", "note": "This is one small glass. Its step scatters from glass to glass by 0.6 to 1.2 V, depending on the layer, so only the mean of many is a prediction. A state's shares are as the DFT code divides it among the atoms, and another division would give other shares.", "zero_of_the_shifts": "The blank only adds HfO₂ to HfO₂, which should shift nothing, yet its vacuum step lies 0.26 ± 0.05 V from that of the stack with no layer, for an unknown cause. So the zero of these shifts is unsure by about that much, and those from the blank were mostly more negative than the measured ones.", "threshold_shift_of_all_cells_V": {"mean": -0.305, "standard_error": 0.086, "cells": 127, "mean_from_the_stack_with_no_layer": -0.042}, "r2SCAN": {"vacuum_step_hafnia_less_silica_eV": -1.587, "slab_gap_eV": 3.846, "highest_filled_state_shares": {"O": 0.95, "Si": 0.03, "Hf": 0.0, "Mg": 0.01, "Ge": 0.0}, "lowest_empty_state_shares": {"O": 0.57, "Si": 0.05, "Hf": 0.12, "Mg": 0.06, "Ge": 0.2}, "threshold_shift_V": 0.169, "largest_force_left_eV_per_angstrom": 0.102, "dopants": {"Ge": {"effective_coordination_number": 3.98, "oxygen_bond_angstrom": 1.793, "share_of_its_oxygens_on_Si": 0.62, "share_of_its_oxygens_on_Hf": 0.12}, "Mg": {"effective_coordination_number": 4.16, "oxygen_bond_angstrom": 2.047, "share_of_its_oxygens_on_Si": 0.76, "share_of_its_oxygens_on_Hf": 0.29}}, "Si_O_Si_bridges": 39, "oxygens_on_one_Si": 18, "O_O_bonds": 0}, "structure_from_the_learned_potentials": {"cell_angstrom": [10.5, 10.5, 29.0], "elements": "O O O O O O Si O O O O O Si Si O O Si O O Si O O Si Si O O O Si O Si Si O O O O O Si O O O Si O O Si Si Si O Si Si Si Si Si O O Si Si O O O O O Si O O Si O O O O O O O Hf O Hf Hf O Hf Hf Hf O Hf O O O O O O O Hf Hf O Hf Hf O O O O Hf O O O Hf O O O O Hf O O O O O Hf O O O Hf Hf Hf O Hf O O O Hf Hf O O O O O O O O O O Hf Hf O O O Hf O Mg O O O Ge O O O Mg Mg Mg O Ge O Mg O Mg O", "tags": "110111010000111101000011111101010110011010100010111110011111100110000001211121212222122121212111212211212112111221112111122221221122122221211122111111111111111111", "positions_angstrom": [[0.012, 5.131, 13.768], [3.284, 8.428, 12.41], [5.738, 10.232, 6.572], [2.702, 5.715, 13.929], [1.329, 5.959, 11.746], [4.375, 1.524, 10.898], [6.43, 6.566, 7.8], [1.856, 5.535, 16.269], [1.25, 0.537, 7.685], [0.655, 1.933, 5.565], [3.642, 8.702, 7.01], [6.142, 5.999, 9.322], [3.128, 5.118, 15.401], [4.923, 6.481, 10.317], [10.076, 1.318, 9.355], [5.362, 10.032, 12.375], [0.728, 7.141, 8.201], [2.264, 2.007, 9.656], [9.621, 7.134, 5.654], [8.644, 1.46, 8.539], [10.139, 5.967, 7.958], [3.02, 0.403, 5.892], [1.515, 5.03, 13.034], [8.544, 0.222, 13.317], [8.236, 9.16, 12.907], [8.817, 1.075, 11.946], [9.424, 6.964, 11.915], [0.218, 1.95, 16.235], [0.461, 9.756, 5.459], [4.889, 8.477, 12.653], [0.999, 1.764, 8.722], [4.201, 5.229, 10.916], [2.16, 6.698, 7.549], [0.752, 7.372, 9.768], [8.574, 3.75, 11.538], [4.944, 6.432, 7.086], [1.363, 0.512, 6.068], [7.738, 2.206, 9.65], [0.084, 6.907, 18.1], [7.773, 0.113, 8.313], [3.376, 0.843, 9.832], [8.379, 9.39, 6.143], [3.573, 4.462, 17.988], [7.14, 9.61, 7.2], [4.124, 10.233, 6.949], [3.674, 7.267, 7.721], [4.293, 1.821, 13.404], [10.28, 2.947, 6.549], [0.427, 7.203, 11.304], [8.897, 7.758, 13.314], [2.172, 9.482, 11.97], [7.981, 2.33, 11.271], [9.626, 5.062, 16.461], [0.056, 8.493, 7.606], [9.87, 8.713, 6.153], [5.266, 1.124, 12.227], [1.869, 10.469, 13.254], [0.788, 8.675, 11.884], [2.059, 3.547, 12.684], [7.842, 6.637, 13.831], [1.421, 0.984, 15.698], [9.252, 5.818, 6.602], [8.962, 2.128, 7.087], [5.519, 7.461, 11.543], [9.792, 4.358, 15.047], [9.746, 4.379, 5.958], [3.961, 7.389, 9.316], [6.796, 8.162, 7.863], [7.65, 5.815, 7.008], [4.055, 0.388, 8.443], [0.745, 3.134, 7.865], [2.597, 10.137, 10.574], [5.33, 6.702, 22.01], [8.672, 6.898, 19.855], [5.395, 0.484, 18.142], [8.677, 5.786, 18.072], [5.33, 2.818, 23.484], [7.093, 8.304, 19.366], [3.58, 4.114, 23.114], [2.172, 10.467, 17.371], [1.83, 2.819, 23.486], [7.082, 9.365, 23.111], [0.08, 0.335, 21.725], [7.08, 2.864, 21.529], [5.274, 1.708, 19.822], [5.333, 8.07, 23.482], [5.33, 0.01, 23.536], [3.528, 1.457, 17.918], [3.578, 2.863, 21.529], [1.92, 5.829, 18.224], [3.58, 9.365, 23.111], [8.857, 9.395, 19.616], [7.078, 4.114, 23.114], [0.179, 2.976, 19.508], [5.335, 9.539, 19.596], [1.624, 4.346, 19.537], [3.58, 0.336, 21.722], [8.365, 3.864, 14.514], [8.828, 6.7, 22.012], [0.084, 8.115, 21.525], [1.943, 9.025, 15.703], [8.953, 1.655, 19.796], [0.081, 9.362, 23.113], [1.834, 1.783, 19.965], [3.582, 5.587, 21.725], [4.563, 5.838, 15.835], [5.339, 4.201, 19.665], [1.83, 6.7, 22.009], [8.993, 4.19, 19.303], [0.721, 2.411, 17.676], [4.025, 9.543, 17.278], [8.831, 8.069, 23.483], [8.83, 0.011, 23.541], [7.083, 3.166, 19.378], [9.19, 1.504, 16.46], [3.582, 7.062, 17.88], [0.081, 2.862, 21.532], [8.721, 0.373, 18.183], [0.177, 8.459, 19.365], [3.507, 2.957, 19.379], [2.042, 9.492, 19.188], [5.332, 1.451, 22.011], [3.582, 8.114, 21.527], [1.83, 5.26, 23.537], [5.33, 5.26, 23.538], [5.286, 5.602, 18.166], [1.83, 1.45, 22.013], [8.832, 2.82, 23.486], [6.993, 4.514, 17.795], [7.072, 1.713, 18.017], [8.827, 5.26, 23.54], [7.079, 5.586, 21.724], [1.917, 7.088, 19.912], [7.084, 8.115, 21.526], [1.83, 8.069, 23.48], [7.083, 0.338, 21.724], [1.831, 0.01, 23.539], [3.688, 8.347, 19.435], [0.079, 4.114, 23.116], [7.006, 6.997, 17.801], [5.34, 6.929, 19.82], [0.083, 10.004, 17.817], [8.832, 1.452, 22.015], [0.078, 5.587, 21.726], [3.84, 8.038, 15.868], [7.097, 9.737, 17.789], [10.223, 8.047, 14.272], [5.755, 2.352, 15.952], [4.905, 3.018, 14.665], [7.388, 0.812, 14.207], [9.955, 0.206, 14.206], [3.258, 3.47, 15.231], [7.63, 2.23, 15.443], [4.016, 3.789, 12.031], [8.557, 5.054, 12.808], [5.341, 4.322, 13.587], [0.735, 9.531, 14.488], [6.492, 2.11, 11.976], [5.914, 6.158, 14.268], [0.341, 3.085, 15.091], [2.042, 2.024, 13.972], [5.083, 7.976, 14.18]]}, "structure_after_r2SCAN": {"cell_angstrom": [10.5, 10.5, 29.0], "elements": "O O O O O O Si O O O O O Si Si O O Si O O Si O O Si Si O O O Si O Si Si O O O O O Si O O O Si O O Si Si Si O Si Si Si Si Si O O Si Si O O O O O Si O O Si O O O O O O O Hf O Hf Hf O Hf Hf Hf O Hf O O O O O O O Hf Hf O Hf Hf O O O O Hf O O O Hf O O O O Hf O O O O O Hf O O O Hf Hf Hf O Hf O O O Hf Hf O O O O O O O O O O Hf Hf O O O Hf O Mg O O O Ge O O O Mg Mg Mg O Ge O Mg O Mg O", "tags": "110111010000111101000011111101010110011010100010111110011111100110000001211121212222122121212111212211212112111221112111122221221122122221211122111111111111111111", "positions_angstrom": [[0.341, 5.142, 13.818], [3.45, 8.393, 12.45], [5.738, 10.232, 6.572], [3.03, 5.729, 13.922], [1.564, 5.994, 11.76], [4.436, 1.536, 10.91], [6.43, 6.566, 7.8], [2.22, 5.606, 16.286], [1.25, 0.537, 7.685], [0.655, 1.933, 5.565], [3.642, 8.702, 7.01], [6.142, 5.999, 9.322], [3.466, 5.157, 15.4], [4.961, 6.521, 10.324], [10.079, 1.304, 9.344], [5.501, 10.042, 12.359], [0.728, 7.141, 8.201], [2.261, 1.966, 9.678], [9.621, 7.134, 5.654], [8.644, 1.46, 8.539], [10.139, 5.967, 7.958], [3.02, 0.403, 5.892], [1.822, 5.066, 13.038], [8.762, 0.23, 13.326], [8.462, 9.151, 12.98], [8.913, 1.05, 11.915], [9.639, 6.934, 12.028], [0.534, 1.927, 16.251], [0.461, 9.756, 5.459], [5.057, 8.479, 12.644], [0.999, 1.764, 8.722], [4.277, 5.292, 11.004], [2.16, 6.698, 7.549], [0.764, 7.341, 9.773], [8.69, 3.745, 11.586], [4.944, 6.432, 7.086], [1.363, 0.512, 6.068], [7.786, 2.228, 9.67], [0.457, 6.948, 18.124], [7.773, 0.113, 8.313], [3.42, 0.849, 9.848], [8.379, 9.39, 6.143], [3.955, 4.54, 18.044], [7.14, 9.61, 7.2], [4.124, 10.233, 6.949], [3.674, 7.267, 7.721], [4.486, 1.828, 13.444], [10.28, 2.947, 6.549], [0.596, 7.193, 11.332], [9.151, 7.772, 13.419], [2.346, 9.452, 12.003], [8.09, 2.332, 11.285], [10.007, 5.079, 16.528], [0.056, 8.493, 7.606], [9.87, 8.713, 6.153], [5.374, 1.125, 12.207], [2.113, 10.46, 13.272], [0.959, 8.666, 11.893], [2.341, 3.574, 12.698], [8.117, 6.635, 13.956], [1.687, 0.942, 15.648], [9.252, 5.818, 6.602], [8.962, 2.128, 7.087], [5.651, 7.519, 11.473], [10.149, 4.38, 15.11], [9.746, 4.379, 5.958], [3.961, 7.389, 9.316], [6.796, 8.162, 7.863], [7.65, 5.815, 7.008], [4.055, 0.388, 8.443], [0.745, 3.134, 7.865], [2.743, 10.101, 10.599], [5.72, 6.78, 22.042], [9.085, 6.979, 19.884], [5.742, 0.558, 18.14], [9.062, 5.838, 18.113], [5.72, 2.896, 23.516], [7.45, 8.374, 19.398], [3.97, 4.192, 23.146], [2.48, 10.553, 17.422], [2.22, 2.896, 23.518], [7.472, 9.443, 23.143], [0.47, 0.413, 21.757], [7.47, 2.942, 21.561], [5.66, 1.778, 19.842], [5.723, 8.148, 23.513], [5.72, 0.088, 23.568], [3.882, 1.537, 17.966], [3.968, 2.941, 21.561], [2.299, 5.904, 18.231], [3.97, 9.442, 23.143], [9.205, 9.467, 19.677], [7.468, 4.192, 23.146], [0.554, 2.979, 19.531], [5.686, 9.611, 19.605], [1.942, 4.378, 19.468], [3.97, 0.414, 21.754], [8.726, 3.862, 14.594], [9.218, 6.778, 22.044], [0.474, 8.193, 21.557], [2.231, 9.058, 15.76], [9.311, 1.708, 19.829], [0.471, 9.44, 23.144], [2.229, 1.851, 20.015], [3.972, 5.665, 21.756], [4.896, 5.868, 15.846], [5.732, 4.272, 19.704], [2.22, 6.778, 22.041], [9.386, 4.23, 19.318], [1.094, 2.165, 17.743], [4.346, 9.646, 17.279], [9.221, 8.147, 23.514], [9.22, 0.089, 23.572], [7.468, 3.217, 19.396], [9.505, 1.514, 16.466], [3.969, 7.141, 17.895], [0.471, 2.94, 21.564], [9.075, 0.408, 18.22], [0.511, 8.492, 19.39], [3.894, 3.023, 19.411], [2.383, 9.548, 19.213], [5.722, 1.529, 22.043], [3.972, 8.191, 21.559], [2.22, 5.338, 23.569], [5.72, 5.338, 23.57], [5.668, 5.664, 18.208], [2.22, 1.528, 22.045], [9.222, 2.897, 23.518], [7.368, 4.569, 17.827], [7.437, 1.778, 18.021], [9.217, 5.338, 23.572], [7.469, 5.664, 21.756], [2.3, 7.139, 19.938], [7.474, 8.193, 21.558], [2.22, 8.146, 23.512], [7.473, 0.416, 21.755], [2.221, 0.088, 23.571], [4.044, 8.422, 19.462], [0.469, 4.192, 23.147], [7.394, 7.055, 17.851], [5.709, 7.005, 19.856], [0.394, 9.97, 17.831], [9.222, 1.53, 22.046], [0.468, 5.664, 21.758], [4.122, 8.119, 15.885], [7.457, 9.789, 17.823], [10.474, 8.106, 14.364], [6.034, 2.322, 15.977], [5.191, 3.001, 14.686], [7.635, 0.852, 14.234], [10.211, 0.258, 14.151], [3.573, 3.508, 15.27], [7.928, 2.243, 15.49], [4.307, 3.804, 12.064], [8.839, 5.038, 12.882], [5.651, 4.311, 13.625], [0.996, 9.6, 14.562], [6.586, 2.123, 11.969], [6.193, 6.184, 14.296], [0.72, 3.13, 15.2], [2.341, 2.041, 13.963], [5.329, 7.99, 14.159]]}, "run_times": ["melt and quench of 2 cells with the learned potential PET-MAD, 64 runs (162 atoms): 1,965 to 5,062 s each on 4 vCPUs (AMD EPYC, Intel Xeon).", "r²SCAN relaxation, 128 runs (162 atoms): 95 to 1,274 s each on 16 vCPUs (AMD EPYC, Intel Xeon).", "HSE06 single point, 3 runs (162 atoms): 422 to 584 s each on 16 vCPUs (AMD EPYC)."]}